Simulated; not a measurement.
{"formula": "VOCl", "space_group": "Pmmn", "property": "a U for most anions' p and metals' d shells, and the gap", "method": {"name": "ACBN0, starting from the crystal as relaxed in r²SCAN+U+rVV10 (U = 1 eV on V)", "program": "Octopus 16.4; Quantum ESPRESSO 7.5", "run_in": "PBEsol+U by ACBN0", "as_run": ["Octopus calculated a U, less its J, for each shell below, from its own orbitals and occupations by ACBN0, self-consistently in PBEsol, starting from the ground state's magnetic order, without spin–orbit coupling and with no atom moved."], "by_quantity": ["band gap: PBEsol with ACBN0's U's"], "in_general": "ACBN0 gives most anions' p shells and most metals' filled or filling d shells a U, from their Hartree–Fock energy, self-consistently in PBEsol without spin–orbit coupling. Its orbitals aren't orthogonalised, which can change gaps by 1 eV. A magnet starts from its ground state's order, and its orbitals' states aren't searched. On 67 crystals, four magnetic, our tests missed measured gaps by 0.5 eV on average, and by up to 2.4. Octopus calculates the U's and the bands, and Quantum ESPRESSO checks the gap with the same U's. Our own scripts read the gaps from them.", "caveats": ["These electrons may settle in several states, and Octopus can't search for the lowest, so the gap may be that of a higher one."]}, "notes": ["Octopus calculated a U, less its J, for each shell below, from its own orbitals and occupations by ACBN0, self-consistently in PBEsol, starting from the ground state's magnetic order, without spin–orbit coupling and with no atom moved.", "The band edges were sought on the k-mesh, and at the ground state's own edges and nearest valleys.", "These electrons may settle in several states, and Octopus can't search for the lowest, so the gap may be that of a higher one."], "values": {"band_gap_by_ACBN0_in_eV": 0.93, "mean_U_of_the_most_electronegative_anion's_p_shell_by_ACBN0_in_eV": 4.5}, "structure": {"origin_choice": 2, "cell": {"a": 3.31, "b": 3.753, "c": 7.917}, "sites": [["V", "2a", 0.25, 0.25, 0.1166], ["O", "2b", 0.25, 0.75, 0.0457], ["Cl", "2b", 0.25, 0.75, 0.6687]], "relaxed_in": "r²SCAN+U+rVV10 (U = 1 eV on V)", "starting_structure": "a measured one from the Crystallography Open Database"}, "notes_on_the_results": {"notes": ["Hubbard U: V 3d 1.50, Cl 3p 2.97 and O 2p 4.45 eV. No other shell gets one. A state counts towards a U by its share on that shell, so the U is smaller, often by half, where the shell's band mixes with another.", "Band gap: those U's give 0.93 eV (Quantum ESPRESSO, which checks it, gives 0.92 eV).", "Moments in those shells, with the ground state's in atomic spheres after them: V 3d 1.85 (1.51) μB."]}, "run_times": {"this_calculation": ["Octopus, PBEsol ACBN0 self-consistent DFT+U ground state with a second run without U (12 atoms, 32 k-points, 30×30×48 real-space grid, spin-polarised): 60 min on 16 vCPUs (Intel Xeon)."]}}